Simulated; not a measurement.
{"formula": "Fe5Al", "space_group": "Cmmm", "property": "magnetocrystalline anisotropy and orbital moments", "method": {"name": "r²SCAN with spin–orbit coupling, in the projected form, by second variation, summed by tetrahedra", "program": "dft", "known_error": "On 20 ferromagnetic metals in our tests, given their measured structures and orders, it had the measured easy direction for 16 and the anisotropy constant within a factor of two for 10, but another order can reverse its sign. r²SCAN has no unique form for spins that can tilt. On 60 random magnets with small cells, in the DFT code but with smearing, older PAW data and coarser k-meshes, the spin–orbit part in its multicollinear form, which we trust less, differed from the projected form's by a median of 21%, and had the other sign for 6. In the projected form, second variation came within 10% of self-consistent runs for 56 of the 58 of those that had both."}, "notes": ["Spin–orbit coupling is added to the collinear state by second variation. In r²SCAN the spin moments within atomic spheres are Fe1 2.52, Fe2 2.77, Fe3 2.72, Al −0.14 μB.", "The anisotropy field is 2K/M, the magnetic hardness is √(K/μ₀M²), and the bound on the energy product is for a coercivity as large as that field.", "The anisotropy is for 0 K, and includes the dipolar energy. We haven't tested the orbital moments against measurements.", "An element's sites are numbered as they come in the structure.", "The remaining notes are on the crystal's structure and ground state.", "r²SCAN puts the magnetic metals Cr, Fe and Co too low in energy beside many of their compounds, so one that has been made can seem unstable, most of all where that element is among its competing phases.", "r²SCAN can give a metal moments that are too large, or that the real one lacks, and can choose the wrong order."], "structure": {"cell": {"a": 4.01, "b": 11.975, "c": 3.002}, "sites": [["Fe", "2a", 0, 0, 0], ["Fe", "4i", 0, 0.3283, 0], ["Fe", "4j", 0, 0.1626, 0.5], ["Al", "2c", 0.5, 0, 0.5]], "relaxed_in": "r²SCAN", "starting_structure": "a calculated one from the Alexandria database"}, "values": {"anisotropy_constant_MJ_per_m3": 0.66, "anisotropy_energy_meV_per_magnetic_atom": 0.059, "easy_axis": "c", "hard_axis": "a", "direction_is_clear_of_the_k_point_error": true, "anisotropy_field_T": 0.8, "magnetic_hardness_parameter": 0.44, "bound_on_the_energy_product_kJ_per_m3": 798, "spin_magnetisation_T": 2.05, "orbital_moments_μB": {"spins along c": {"Fe1": 0.08, "Fe2": 0.062, "Fe3": 0.047, "Al": -0.002}, "spins along b": {"Fe1": 0.055, "Fe2": 0.055, "Fe3": 0.048, "Al": -0.002}}}, "ground_state": {"method": "r²SCAN", "program": "dft", "energy_above_hull_meV_per_atom": 32, "magnetic_order": "ferromagnetic"}, "notes_on_the_results": {"notes": ["The easiest direction is c. Spins along b cost 0.059 meV per magnetic atom more, and along a, the hardest, 0.104. The barrier between the first two is K = 0.66 MJ/m³, to within about 0.03 from the k-points and how they are summed.", "In meV per magnetic atom, the energy along b less that along c is made of +0.044 from spin–orbit coupling in second variation with smearing, +0.004 from removing the smearing and +0.011 from the dipolar fields between the atoms (without a sample's shape). Half the change in each element's spin–orbit energy is Fe +0.043, Al +0.000. That splits what two elements cause together equally between them, and would add up to the first part if second order were exact.", "Orbital moments are means over a site's atoms, projected on orthogonalised (Löwdin) atomic orbitals, in second variation, and positive where parallel to the atom's spin.", "The dipolar part is summed over the spin density of the run without spin–orbit coupling. It leaves out each atom's field on itself, taking an atom to be all the points that lie nearest to it.", "In its projected form, r²SCAN sees the spin density only along the direction that is being tested, so a tilt of the spins away from that direction has no exchange field.", "The finest k-mesh has 5,184 points. The directions' energies are summed on it by tetrahedra, which have no smearing but converge more slowly with the k-mesh. The density, the spin and orbital moments and the elements' shares have a Gaussian smearing of 0.1 eV. The PAW data and the cutoff, of 561 eV, are the defaults of the DFT code.", "The remaining notes are on the crystal's structure and ground state.", "The crystal lies 32 meV per atom above another structure of this formula, one built by analogy with a form of Fe₄GaAl, in space group C2/m."]}, "run_times": {"this_property": ["r²SCAN single point (6 atoms, 648 k-points, spin-polarised): 16 s on 4 vCPUs (Intel Xeon).", "NumPy and SciPy, dipolar sum over the spin density: 2 s on 4 vCPUs (Intel Xeon).", "r²SCAN single point with force-theorem magnetic anisotropy, continued from the converged state (6 atoms, 648 k-points, 5,184-point k-mesh for the non-self-consistent bands, spin-polarised): 2.4 min on 4 vCPUs (Intel Xeon).", "Together these used 11 vCPU-minutes."]}}